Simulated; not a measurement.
{"formula": "C8H8N2Br2", "space_group": "C2/m", "property": "Bader charges", "method": {"name": "r²SCAN+rVV10, with Bader's analysis of the density", "program": "our DFT code", "known_error": "In our tests on over 100 crystals, our DFT code's and VASP's mean charges of an element differed by 0.01 e in the median, and by about 0.3 e at most, in perchlorates, where our DFT code's match a calculation with all the electrons."}, "notes": ["Sites are numbered by element in the order of the structure's list, and are given only where an element's atoms differ by 0.05 e or more.", "A Bader charge is not an oxidation state: in a salt it's usually smaller, and in an alloy it also counts how the atoms share the space.", "Our own script averages the atoms' charges, and gives any maximum of the density on a bond between two like atoms of a non-metal or metalloid to those atoms.", "The remaining notes are on the crystal's structure and ground state.", "In a crystal of molecules, the gap in r²SCAN+rVV10 was typically 35 to 45% narrower than by G₀W₀ in our tests."], "structure": {"cell": {"a": 11.804, "b": 6.684, "c": 6.339, "beta": 111.48}, "sites": [["C", "4i", 0.1083, 0, 0.21], ["C", "4i", 0.2133, 0, 0.1416], ["C", "8j", 0.0314, 0.189, 0.1291], ["H", "8j", 0.0358, 0.1929, 0.7898], ["H", "8j", 0.0883, 0.3219, 0.1817], ["N", "4i", 0.294, 0, 0.0798], ["Br", "4i", 0.1774, 0, 0.5477]], "relaxed_in": "r²SCAN+rVV10", "starting_structure": "a measured one from the Crystallography Open Database"}, "values": {"mean_charges_e": {"C": 0.28, "H": 0.06, "N": -1.27, "Br": -0.11}, "charges_of_unlike_sites_e": {"C1": 0.11, "C2": 0.97, "C3": 0.02}, "mean_basin_volumes_Å3": {"C": 7.9, "H": 6.0, "N": 21.6, "Br": 33.1}}, "ground_state": {"method": "r²SCAN+rVV10", "program": "our DFT code", "energy_above_hull_meV_per_atom": 378, "magnetic_order": "none"}, "notes_on_the_results": {"notes": ["The basins leave out 5% of the cell, where the density is under 0.001 electrons per bohr³.", "The remaining notes are on the crystal's structure and ground state.", "Its volume ends 5% smaller than in the measured structure from which it began. The calculation leaves out thermal and zero-point expansion."]}, "run_times": {"this_property": ["Our DFT code, r²SCAN+rVV10 single point with Bader charges (20 atoms, 180 k-points): 11 s on 16 vCPUs (AMD EPYC)."]}}